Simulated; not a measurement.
{"material": "amorphous Ga₅₀Sn₅₀ oxide", "family": "amorphous oxide semiconductors", "design": {"base": "Ga", "second": "Sn", "second_percent": 50, "third": null, "third_percent": 0, "fourth": null, "fourth_percent": 0}, "nominal_atomic_percent": {"Ga": 18.18, "O": 63.64, "Sn": 18.18}, "method": "One cell of this glass, which learned potentials quenched from the melt and DFT then relaxed. One cell's values scatter about the glass's. Springs kept the hot anions from pairing. So fast a quench leaves more disorder than a real glass has, and the composition may really crystallise or unmix. VASP then calculated the cells in r²SCAN+rVV10 at one k-point, without spin. A cell counts as relaxed if no force is over 0.15 eV/Å. A learned potential proposes how the ions follow a strain or a field, and directions in which it slides are pinned. That can leave one cell's modulus a fifth too high. The moduli are Voigt's averages, an upper bound. Neighbours are counted within 1.32 times the cation's usual distance to its three nearest anions, and their means are over the cations. The mean bond length averages each kind of bond's median. The formation energy is from the elements' crystals and molecules, whose runs had their own cutoff and k-meshes, with no correction. The electrons' responses are plain r²SCAN's. The spectrum is of independent electrons on a finer mesh, with the empty bands raised by HSE06's shift. Tauc's line is fitted where α is 30,000 to 200,000 per cm, and no gap is given where it ends well below the cells' lowest transitions. The index is at 633 nm, from ε∞ in a finite field, with that spectrum's dispersion.", "check_against_measurements": {"summary": "Against measurements on dense films and bulk glasses of oxides and oxynitrides, this method's mean error, and its root-mean-square error in a change, were: density 1% low and 5% (45 cases); Young's modulus 18% low and 21% (29 cases); index 1% high and 3% (34 cases); dielectric constant κ 3% low and 37% (76 cases); Tauc gap 13% low and 23% (31 cases, and 1 with no value). Over amorphous materials of all sorts, they were 1% high and 2% for 50 bond lengths, and 1% high and 13% for 53 coordination numbers. No formation energy or thermal conductivity was compared.", "properties": {"density": {"bar": "met", "least_change_taken_as_resolved": "12%"}, "Young's modulus": {"bar": "missed, with an error in a change of 21% (23% among films), against a bar of 11% and 64% for predicting no change", "least_change_taken_as_resolved": "26%"}, "refractive index": {"bar": "missed, with an error in a change of 4.1% among films, against a bar of 3.5% and 19% for predicting no change", "least_change_taken_as_resolved": "7%"}, "dielectric constant κ": {"bar": "missed, with an error in a change of 37% (45% among films), against a bar of 15% and 90% for predicting no change", "least_change_taken_as_resolved": "57%"}, "mean bond length": {"bar": "missed, with an error in a change of 2.7% among films, against a bar of 2% and 22% for predicting no change", "least_change_taken_as_resolved": "4%"}, "mean coordination number": {"bar": "missed, with an error in a change of 13% (15% among films), against a bar of 10% and 69% for predicting no change", "least_change_taken_as_resolved": "17%"}}}, "atoms_in_the_cell": {"Ga": 18, "O": 63, "Sn": 18}, "density_g_per_cm3": 6.136, "youngs_modulus_gpa": 142.528, "mean_coordination": 5.361, "mean_bond_length_angstrom": 2.001, "formation_energy_ev_per_atom": -1.867, "bulk_modulus_gpa": 126.273, "shear_modulus_gpa": 54.322, "failures": [], "structure_from_the_learned_potential": {"cubic_cell_side_angstrom": 10.609, "positions_angstrom": {"Ga": [[0.921, 1.147, 1.903], [4.104, 5.749, 4.725], [8.876, 6.722, 1.233], [1.324, 4.998, 1.657], [5.776, 6.601, 2.623], [9.079, 1.568, 7.671], [1.748, 2.911, 4.459], [4.048, 9.426, 2.461], [2.489, 2.034, 7.368], [9.18, 3.055, 1.862], [4.123, 3.665, 2.767], [2.95, 7.472, 10.359], [8.353, 2.522, 4.484], [3.171, 10.577, 10.378], [2.072, 8.162, 5.086], [9.017, 7.436, 8.93], [9.537, 8.041, 6.085], [9.973, 4.412, 9.998]], "O": [[6.701, 2.077, 5.273], [10.222, 5.935, 2.155], [0.816, 10.147, 2.847], [7.641, 2.262, 2.671], [2.576, 3.433, 8.701], [1.466, 4.551, 3.55], [0.453, 9.451, 10.454], [0.414, 1.943, 3.596], [7.242, 4.787, 6.16], [4.735, 10.462, 1.029], [3.253, 9.43, 4.099], [5.136, 10.09, 6.216], [1.832, 3.432, 6.236], [10.268, 8.347, 7.872], [2.99, 6.361, 8.728], [5.681, 6.812, 4.516], [4.844, 7.245, 10.295], [7.344, 10.121, 1.222], [8.04, 8.622, 9.913], [4.769, 4.039, 4.567], [1.964, 0.957, 5.556], [4.389, 4.839, 7.065], [2.749, 6.427, 5.72], [1.645, 6.655, 0.764], [9.793, 1.272, 1.28], [9.561, 6.269, 10.184], [2.737, 8.915, 1.226], [2.004, 0.714, 8.558], [0.252, 4.862, 8.383], [10.337, 0.449, 6.81], [4.241, 1.319, 9.496], [4.226, 5.645, 2.778], [5.505, 7.337, 7.344], [8.828, 6.827, 4.727], [0.287, 8.914, 5.256], [1.298, 7.273, 3.589], [8.833, 3.383, 8.733], [9.547, 0.527, 9.198], [9.212, 3.956, 3.622], [7.738, 8.776, 5.93], [8.343, 4.166, 0.62], [5.014, 2.668, 1.507], [5.437, 8.324, 2.193], [7.492, 0.576, 7.397], [2.529, 8.989, 6.703], [8.745, 0.58, 4.553], [6.977, 5.557, 9.0], [9.503, 8.459, 1.661], [4.199, 1.889, 6.528], [5.628, 9.617, 9.056], [9.262, 2.827, 6.204], [6.234, 2.848, 8.129], [8.596, 6.659, 7.306], [7.08, 6.715, 1.341], [0.233, 3.682, 0.844], [0.165, 5.584, 6.047], [2.853, 4.023, 1.351], [4.977, 4.298, 10.092], [3.241, 2.148, 3.607], [2.992, 9.046, 9.302], [6.933, 1.736, 10.419], [2.302, 1.332, 0.709], [5.589, 0.244, 3.693]], "Sn": [[6.068, 0.942, 8.766], [3.495, 2.944, 10.452], [5.606, 3.409, 6.299], [10.402, 5.651, 4.093], [6.969, 3.745, 9.859], [6.231, 8.61, 0.313], [3.873, 0.621, 4.921], [6.246, 1.134, 1.81], [6.992, 0.005, 5.456], [7.02, 6.824, 5.952], [9.195, 10.151, 0.361], [0.894, 8.308, 1.882], [9.225, 4.646, 7.067], [0.553, 10.043, 8.421], [4.246, 8.89, 7.641], [0.163, 0.247, 4.795], [5.021, 5.843, 8.739], [2.067, 5.102, 7.374]]}}, "structure_relaxed_by_dft": {"cubic_cell_side_angstrom": 10.599, "positions_angstrom": {"Ga": [[0.925, 1.167, 1.905], [4.08, 5.739, 4.723], [8.867, 6.708, 1.228], [1.325, 5.0, 1.657], [5.774, 6.586, 2.625], [9.071, 1.569, 7.669], [1.747, 2.912, 4.456], [4.056, 9.432, 2.468], [2.483, 2.033, 7.365], [9.175, 3.053, 1.863], [4.117, 3.662, 2.76], [2.945, 7.475, 10.348], [8.349, 2.518, 4.478], [3.168, 10.565, 10.379], [2.069, 8.154, 5.087], [9.011, 7.425, 8.921], [9.527, 8.029, 6.074], [9.97, 4.398, 9.989]], "O": [[6.694, 2.067, 5.275], [10.215, 5.913, 2.15], [0.829, 10.146, 2.853], [7.632, 2.26, 2.671], [2.567, 3.441, 8.699], [1.483, 4.557, 3.556], [0.455, 9.435, 10.447], [0.396, 1.953, 3.595], [7.229, 4.779, 6.151], [4.739, 10.457, 1.022], [3.253, 9.418, 4.11], [5.128, 10.083, 6.216], [1.835, 3.444, 6.233], [10.269, 8.335, 7.862], [2.986, 6.367, 8.714], [5.665, 6.806, 4.517], [4.841, 7.243, 10.276], [7.336, 10.112, 1.221], [8.031, 8.607, 9.91], [4.756, 4.025, 4.563], [1.96, 0.961, 5.554], [4.388, 4.84, 7.057], [2.725, 6.418, 5.729], [1.639, 6.655, 0.76], [9.778, 1.263, 1.281], [9.581, 6.263, 10.174], [2.742, 8.918, 1.223], [1.982, 0.73, 8.566], [0.253, 4.86, 8.369], [10.328, 0.445, 6.802], [4.234, 1.318, 9.472], [4.206, 5.644, 2.772], [5.499, 7.325, 7.332], [8.809, 6.82, 4.705], [0.286, 8.904, 5.238], [1.308, 7.264, 3.575], [8.826, 3.364, 8.722], [9.526, 0.514, 9.195], [9.208, 3.96, 3.618], [7.725, 8.769, 5.92], [8.336, 4.175, 0.62], [5.019, 2.671, 1.496], [5.424, 8.306, 2.181], [7.487, 0.562, 7.391], [2.526, 8.987, 6.706], [8.737, 0.572, 4.548], [6.984, 5.555, 8.991], [9.493, 8.452, 1.673], [4.2, 1.886, 6.531], [5.628, 9.603, 9.055], [9.267, 2.826, 6.193], [6.24, 2.845, 8.118], [8.582, 6.652, 7.296], [7.068, 6.694, 1.327], [0.244, 3.654, 0.846], [0.151, 5.596, 6.042], [2.851, 4.019, 1.347], [4.975, 4.292, 10.074], [3.236, 2.128, 3.593], [2.988, 9.047, 9.283], [6.935, 1.726, 10.408], [2.306, 1.342, 0.708], [5.579, 0.238, 3.685]], "Sn": [[6.065, 0.94, 8.756], [3.492, 2.942, 10.438], [5.601, 3.408, 6.293], [10.394, 5.648, 4.09], [6.965, 3.741, 9.851], [6.227, 8.603, 0.311], [3.869, 0.622, 4.92], [6.241, 1.134, 1.809], [6.986, 0.002, 5.453], [7.013, 6.817, 5.944], [9.186, 10.139, 0.368], [0.898, 8.31, 1.882], [9.212, 4.642, 7.06], [0.551, 10.033, 8.417], [4.247, 8.879, 7.635], [0.161, 0.248, 4.788], [5.021, 5.837, 8.733], [2.066, 5.103, 7.375]]}}, "run_times": ["melt and quench on the learned potential PET-MAD-S 1.6 (with VASP's single points, to correct its pressure), 6 runs (99 atoms): 3,207 to 5,230 s each on 16 vCPUs (AMD EPYC, Intel Xeon).", "r²SCAN+rVV10 relaxation in VASP, 6 runs (99 atoms): 564 to 1,114 s each on 16 vCPUs (AMD EPYC, Intel Xeon).", "r²SCAN response to a field in VASP, 4 runs (99 atoms): 1,445 to 2,842 s each on 16 vCPUs (AMD EPYC, Intel Xeon).", "r²SCAN+rVV10 force constants in VASP, 4 runs (99 atoms): 1,312 to 8,854 s each on 16 vCPUs (AMD EPYC, Intel Xeon).", "r²SCAN+rVV10 elastic constants in VASP, 6 runs (99 atoms): 2,142 to 3,787 s each on 16 vCPUs (AMD EPYC, Intel Xeon).", "HSE06 levels in VASP, 4 runs (99 atoms): 370 to 386 s each on 16 vCPUs (AMD EPYC).", "r²SCAN optical spectrum in VASP, 4 runs (99 atoms): 1,282 to 2,726 s each on 16 vCPUs (AMD EPYC)."]}